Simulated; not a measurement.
{"formula": "CsHgCl2", "space_group": "I4/mmm", "property": "optical response and colour of a metal", "method": {"name": "r²SCAN+rVV10", "program": "dft", "known_error": "In our tests on 21 metals, its reflectance near 633 nm missed the measured one by 4 percentage points in the median, but by 19 to 28 in copper, TiN and AuAl₂, and in an earlier test by 38 in VN."}, "notes": ["The spectrum is that of independent particles, without local fields or spin–orbit coupling. The free electrons' damping isn't calculated, but taken as 0.1 eV. The transitions between bands are smeared by 0.1 eV, and their lifetimes, which would smooth peaks and dips, are left out.", "A reflectance is a flat surface's at normal incidence, and the colour is that of its mirror reflection in daylight. They and ε are means over polarisations. The film is free-standing and has that mean ε, and the sunlight is AM1.5G. The sphere is far smaller than the wavelength, and a value for a range is a mean over photon energy.", "The remaining notes are on the crystal's structure and ground state.", "The ground state's two gaps alone don't show whether spin–orbit coupling has inverted the bands."], "caution": "Some of these results are doubtful; see the notes after them.", "structure": {"cell": {"a": 7.481, "c": 9.202}, "sites": [["Cs", "4c", 0, 0.5, 0], ["Hg", "4e", 0, 0, 0.1444], ["Cl", "8f", 0.25, 0.25, 0.25]], "relaxed_in": "r²SCAN+rVV10", "starting_structure": "a calculated one from the Alexandria database"}, "values": {"unscreened_plasma_energy_of_free_electrons_eV": null, "polarisation_of_plasmon_and_onset": "none, as they are those of the mean ε", "lowest_plasmon_eV": null, "interband_onset_eV": null, "reflectance_percent": {"450 nm": 17, "550 nm": 22, "633 nm": 18, "650 nm": 18}, "permittivity_at_633_nm": {"ε1": 5.2, "ε2": 2.3}, "interband_ε2": {"0.5 eV": 3.1, "0.75 eV": 2.1, "1 eV": 1.8, "1.25 eV": 1.7, "1.5 eV": 1.7, "2 eV": 2.4, "3 eV": 1.5, "5 eV": 1.5}, "colour_CIELAB": {"L*": 53, "a*": -9, "b*": 7, "C*": 11}, "sunlight_absorbed_by_an_opaque_piece_percent": 83, "daylight_through_a_10_nm_film_percent": 68, "width_of_hyperbolic_range_eV": 0.0, "absorption_of_a_small_sphere_in_water_um2_per_um3": {"400 to 700 nm": 14, "700 to 1350 nm": 3.7}, "mean_interband_ε2_from_800_to_2500_nm": 2.0}, "ground_state": {"method": "r²SCAN+rVV10", "program": "dft", "energy_above_hull_meV_per_atom": 49, "magnetic_order": "none"}, "notes_on_the_results": {"notes": ["In this method it is a semimetal, whose few free carriers depend on how the Fermi level is smeared. Their plasma energy comes out about 0.3 eV (0.2 across c and 0.5 along c), which is too rough to count as a value, and the plasmon gets none either.", "Up to 8 eV, the mean ε₂ of the transitions between bands has local peaks of 4.6 at 2.4 eV, 3.1 at 4.4 eV and 1.7 at 5.9 eV. It is already over 1 at 0.3 eV, the lowest energy that is looked at, so no onset is given.", "Between 0.5 and 5 eV, a small sphere of it in water absorbs with its most prominent peak at 2.68 eV, where its cross-section for each volume is 25 μm² per μm³ and ε is −0.79 + 3.2i for the polarisation that absorbs most. The sphere's plasmon needs ε₁ near −3.5 and a small ε₂.", "From 2.57 eV to 2.84 eV, ε₁ is negative for one polarisation and positive for another, and that is the widest of several such stretches. But to count as hyperbolic it has to be larger in size than ε₂ in both, and no such range is 0.05 eV wide. Within that stretch it comes nearest at 2.72 eV, where ε is 3.4 + 2.0i across c and −0.67 + 2.6i along c.", "The remaining notes are on the crystal's structure and ground state.", "The crystal's relaxation began in space group I4mm with 8 atoms in the primitive cell, and ended within 0.03 Å of the higher symmetry of space group I4/mmm.", "The ground state's bands, in r²SCAN+rVV10, touch or overlap only slightly, and that functional can close a real gap."]}, "run_times": {"this_property": ["r²SCAN+rVV10 single point with independent-particle optics (8 atoms, 5×5×5 k-mesh, 113 bands, k·p interpolation between the k-points): 76 s on 4 vCPUs (Intel Xeon)."]}}